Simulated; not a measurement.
{"formula": "CuAs2O6", "space_group": "C2/c", "property": "relaxed structure and formation energy", "method": {"name": "r²SCAN", "program": "dft", "known_error": "On oxides and halides in our tests, it missed measured formation enthalpies by 0.07 eV per atom and volumes by 1% on average. Its competing phases and elements may have used any of our builds. Put on one zero, their energies agreed within 0.13 meV per atom in nine of ten, but about one magnetic run in fifty ended in another state."}, "notes": ["A learned potential took the relaxation's first steps, and DFT finished it. No distortion of lower symmetry was looked for, except any that an order of spins or orbitals brings, so the crystal may be unstable against one.", "The hull is built from a list of measured and predicted phases of these elements, in the same method. Most of those were relaxed by a learned potential and then loosely by DFT, which in a few left the potential's cell as it was.", "In our tests the cohesive energies of 22 transition metals missed by 0.4 eV per atom on average, and a compound carries its elements' errors in proportion.", "A label such as O1 counts that element's sites, in the structure's order.", "The formation energy is relative to fcc Cu, black As (not its usual form) and O₂ molecules.", "r²SCAN can choose the wrong magnetic order, or give one to a crystal that really has none."], "caution": "Some of these results are doubtful; see the notes after them.", "structure": {"cell": {"a": 10.374, "b": 9.001, "c": 5.271, "beta": 111.12}, "sites": [["Cu", "4e", 0, 0.1022, 0.25], ["As", "8f", 0.218, 0.4011, 0.2546], ["O", "8f", 0.1101, 0.0789, 0.6311], ["O", "8f", 0.1439, 0.4966, 0.4563], ["O", "8f", 0.1552, 0.2324, 0.1987]], "relaxed_in": "r²SCAN", "before_relaxation": {"source": "a calculated one from the Alexandria database", "space_group": "C2/c", "cell": {"a": 10.361, "b": 9.138, "c": 5.401, "beta": 109.58}, "sites": [["Cu", "4e", 0, 0.103, 0.25], ["As", "8f", 0.2171, 0.4033, 0.2582], ["O", "8f", 0.1089, 0.0737, 0.6345], ["O", "8f", 0.1393, 0.4974, 0.4611], ["O", "8f", 0.1553, 0.2325, 0.2073]]}}, "values": {"formation_energy_eV_per_atom": -1.129, "energy_above_hull_meV_per_atom": 28, "cohesive_energy_eV_per_atom": 4.09, "band_gap_eV": 0.81, "gap_is_direct": false, "least_direct_gap_eV": 1.03, "density_g_per_cm3": 4.48, "volume_Å3_per_atom": 12.75, "magnetic_order": "antiferromagnetic", "kind_of_order_is_decided_in_this_method": true, "net_moment_μB_per_formula_unit": 0.0, "dimensions_of_bonding": 3, "is_polar": false, "nearest_neighbours_Å": {"As–O": 1.64, "Cu–O": 1.93}, "neighbours": {"Cu": "6 O (2 at 1.93, 2 at 2.09 and 2 at 2.21 Å) [CuO₆ octahedron, uneven bonds, angles 78 to 112°]", "As": "4 O at 1.64 to 1.75 Å [AsO₄ tetrahedron, angles 98 to 118°]", "O1": "1 As at 1.67 Å and 2 Cu at 1.93 and 2.21 Å", "O2": "2 As at 1.74 and 1.75 Å (131° apart)", "O3": "1 As at 1.64 Å and 1 Cu at 2.09 Å (As–O–Cu 141°)"}, "shortest_distances_of_other_pairs_Å": {"Cu–Cu": 3.21}, "lowest_mixture_of_other_formulas": [{"formula": "Cu2As2O7", "space_group": "C2/c", "share_of_atoms": 0.611, "formation_energy_eV_per_atom": -1.108, "structure_is_from": "the Materials Project"}, {"formula": "As2O5", "space_group": "P2_12_12_1", "share_of_atoms": 0.389, "formation_energy_eV_per_atom": -1.209, "structure_is_from": "the Materials Project"}], "energy_above_that_mixture_meV_per_atom": 18}, "notes_on_the_results": {"notes": ["In a separate calculation of its elastic constants at 0 K, a strain lowered the structure's energy, so it came out mechanically unstable. These values are for it undistorted.", "Through its 6 O, Cu shares edges with 2 Cu, and corners with 6 As. Through its 4 O, As shares corners with 3 Cu and 2 As (As–O–As 131°).", "The crystal lies 28 meV per atom above another structure of this formula, one from Alexandria in space group C2/m. That structure has a formation energy of −1.157 eV per atom and 9.9 Å³ per atom, and is listed with 9 atoms in its primitive cell. On its own mesh of k-points, that structure's gap is 0.7 eV in r²SCAN (a full calculation may find another magnetic order, and a gap that differs by about 1 eV).", "The band gap is indirect, from the zone-boundary point k = (1, 0, 0) to the zone-boundary point k = (0, 0, 0.5). The least direct gap lies at the zone-boundary point k = (1, 0, 0). Here k is in the reciprocal axes of the conventional cell.", "Without a U, the gap in r²SCAN of a compound with moments on an open d shell can be several times too narrow."]}, "run_times": {"relaxation_and_ground_state": ["The learned potential PET-MAD, first guess at the structure, which DFT may not use (18 atoms): 13 s on 4 vCPUs (AMD EPYC).", "r²SCAN single point, 4 runs (18 atoms): from 11 s (60 k-points, light settings) to 29 s (60 k-points, spin-polarised, light settings) on 4 vCPUs (AMD EPYC), summing to 74 s.", "r²SCAN single point, 14 runs (spin-polarised): from 7 s (18 atoms, 80 k-points, light settings) to 20 s (18 atoms, 240 k-points) on 16 vCPUs (AMD EPYC), summing to 3.3 min.", "r²SCAN relaxation, 2 runs (18 atoms, spin-polarised): 22 s (90 k-points, 8 steps) and 39 s (175 k-points, 5 steps) on 16 vCPUs (AMD EPYC).", "r²SCAN single point with band energies, 3 runs (18 atoms, 175 k-points, spin-polarised): from 24 s (bands at 15 k-points) to 42 s (bands at 174 k-points) on 16 vCPUs (AMD EPYC), summing to 97 s.", "Together these used 1.7 vCPU-hours."]}}